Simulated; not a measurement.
{"material": "amorphous SiO₂/largely crystalline HfO₂ with an oxide layer of 75% Sr and 25% Te", "family": "dipole layers between amorphous silica and largely crystalline hafnia", "design": {"dopant": "Te", "codopant": "Sr", "share": 75}, "added_cations_1e14_per_cm2": {"Sr": 5.44, "Te": 1.81}, "method": "Learned potentials made this structure. NEP89 quenched the two films, and PET-MAD relaxed them, and then, with every mass set to 25 u, melted the middle of the stack at 5000 K, held it at 3200 K for 4.5 ps, cooled it to 1400 K in 9 ps and then to 100 K, and relaxed it. r²SCAN at 500 eV (PAW, Γ point, dipole correction) then relaxed it for up to 12 steps, towards 0.12 eV/Å. Atoms tagged 0 stayed where the potentials put them, and those tagged 2 moved as one body. The undoped stacks' and crystalline oxides' values were calculated beforehand in the DFT code, with the same PAW files. A threshold shift is the vacuum step of a blank, which is the same stack with a layer of HfO₂, less this stack's.", "check_against_measurements": "This method missed its check: for six elements, differences between mean shifts were 0.32 V off, where 0.25 was allowed and predicting no change gives 0.44. That supports a large change's direction, and not its size. The other quantities are unchecked. Measured with Sr alone, in other stacks: the most negative of five caps of unknown dose (Kirsch et al., Applied Physics Letters, 2008), whose shifts were 0.25 to 0.6 V in size (Sivasubramani et al., VLSI Symposium 2007). No measured shift was compared for Te.", "limits": "There is no silicon channel, gate metal or fixed charge, and the layer was put at the interface by hand. The potentials have no explicit long-range electrostatics. PET-MAD's energies favour large dipoles more than r²SCAN's do, so it probably exaggerates differences between layers. The slab's free faces can set its gap. The melt's height is fixed by an assumed volume for each oxide, which the added thickness mostly repeats.", "note": "This is one small glass. Its step scatters from glass to glass by 0.6 to 1.2 V, depending on the layer, so only the mean of many is a prediction. A state's shares are as the DFT code divides it among the atoms, and another division would give other shares.", "zero_of_the_shifts": "The blank only adds HfO₂ to HfO₂, which should shift nothing, yet its vacuum step lies 0.26 ± 0.05 V from that of the stack with no layer, for an unknown cause. So the zero of these shifts is unsure by about that much, and those from the blank were mostly more negative than the measured ones.", "threshold_shift_of_all_cells_V": {"mean": -1.175, "standard_error": 0.09, "cells": 128, "mean_from_the_stack_with_no_layer": -0.911}, "r2SCAN": {"vacuum_step_hafnia_less_silica_eV": 0.628, "slab_gap_eV": 3.623, "highest_filled_state_shares": {"O": 0.95, "Si": 0.0, "Hf": 0.05, "Te": 0.0, "Sr": 0.0}, "lowest_empty_state_shares": {"O": 0.53, "Si": 0.07, "Hf": 0.03, "Te": 0.3, "Sr": 0.07}, "threshold_shift_V": -2.552, "largest_force_left_eV_per_angstrom": 0.125, "dopants": {"Sr": {"effective_coordination_number": 4.96, "oxygen_bond_angstrom": 2.506, "share_of_its_oxygens_on_Si": 0.5, "share_of_its_oxygens_on_Hf": 0.46}, "Te": {"effective_coordination_number": 3.46, "oxygen_bond_angstrom": 1.934, "share_of_its_oxygens_on_Si": 0.14, "share_of_its_oxygens_on_Hf": 0.71}}, "Si_O_Si_bridges": 44, "oxygens_on_one_Si": 8, "O_O_bonds": 0}, "structure_from_the_learned_potentials": {"cell_angstrom": [10.5, 10.5, 29.0], "elements": "O O O O O Si O Si O O O O Si O Si O Si O Si O O O O Si O Si Si Si O Si O O O Si O Si Si O Si Si O O Si O O Si O Si O O O O O O O Si Si O O O O Si O O O O O O Si O O Si O O O O Hf O Hf Hf Hf Hf O O O O O O O Hf O O O O O O Hf O Hf Hf O O O O O O Hf O O O O Hf O Hf O O O Hf O Hf O O O O Hf O O O O O Hf Hf Hf O O Hf Hf O O Hf O Hf Hf Hf Te Sr O Sr Sr O O O Sr O O Te Sr O O O Sr O", "tags": "111010001010100110011111111010010001111111010010001100111010000001000010112111222221212221211121221211112122112121212222221122122212111112112112111111111111111111", "positions_angstrom": [[4.148, 4.577, 9.629], [2.602, 7.779, 9.767], [5.593, 5.986, 11.252], [7.817, 4.798, 7.821], [10.342, 4.165, 12.016], [1.522, 1.25, 6.07], [5.402, 3.393, 7.564], [4.64, 0.647, 6.201], [5.892, 0.026, 12.438], [2.52, 8.545, 5.25], [3.002, 6.134, 11.63], [1.077, 5.396, 6.551], [4.539, 0.3, 9.27], [9.558, 6.74, 7.782], [8.636, 4.002, 6.665], [9.457, 0.893, 9.002], [2.886, 7.768, 11.385], [3.071, 0.876, 5.956], [10.462, 2.067, 8.424], [4.099, 8.502, 12.095], [1.641, 8.548, 12.127], [7.512, 6.703, 9.543], [4.652, 1.534, 10.25], [9.619, 5.464, 11.408], [7.355, 0.998, 14.491], [10.498, 8.406, 12.138], [6.421, 9.668, 11.175], [1.106, 8.886, 5.967], [8.101, 5.776, 11.934], [4.436, 5.568, 5.569], [0.708, 10.421, 5.507], [0.546, 2.819, 9.738], [4.964, 9.688, 5.568], [10.241, 6.297, 6.363], [1.336, 2.779, 5.464], [5.852, 0.607, 13.986], [4.201, 5.147, 11.167], [7.615, 0.131, 10.58], [5.453, 3.442, 13.212], [9.218, 0.363, 10.551], [4.232, 3.896, 12.172], [9.473, 5.023, 9.834], [2.011, 4.146, 6.097], [9.983, 9.527, 11.022], [1.316, 8.785, 7.594], [4.153, 4.334, 8.049], [1.493, 2.061, 12.153], [5.995, 3.208, 6.04], [0.04, 7.7, 5.585], [4.352, 5.691, 7.19], [10.364, 6.883, 11.51], [9.977, 8.555, 13.614], [7.597, 3.036, 5.934], [9.241, 5.176, 5.695], [3.001, 10.232, 9.169], [0.296, 2.696, 11.385], [7.032, 6.688, 11.108], [9.753, 3.099, 7.406], [7.011, 8.227, 11.585], [5.626, 4.54, 5.175], [3.855, 8.33, 7.489], [4.02, 8.399, 5.859], [4.667, 7.1, 5.123], [5.421, 1.825, 5.436], [1.115, 1.322, 7.615], [5.424, 9.569, 9.898], [2.792, 3.655, 7.45], [5.012, 0.698, 7.786], [2.661, 8.774, 8.511], [3.067, 4.83, 5.055], [6.777, 3.18, 12.402], [8.626, 5.834, 8.751], [5.977, 1.981, 16.53], [5.708, 0.287, 20.271], [2.262, 1.998, 23.944], [0.477, 8.04, 18.039], [4.007, 9.34, 19.811], [8.892, 6.928, 16.368], [7.511, 8.395, 23.517], [2.26, 5.809, 22.421], [0.511, 8.396, 23.519], [0.511, 3.145, 23.519], [7.512, 6.922, 22.129], [7.426, 8.127, 18.204], [0.51, 9.647, 21.934], [9.267, 0.279, 20.227], [0.512, 1.674, 22.129], [5.762, 7.25, 23.943], [0.512, 4.397, 21.936], [5.774, 6.824, 18.63], [9.259, 9.689, 23.89], [7.047, 7.444, 14.39], [4.051, 5.475, 18.351], [2.232, 8.251, 19.911], [9.26, 1.998, 23.943], [5.83, 6.406, 16.486], [4.012, 8.395, 23.52], [7.51, 1.673, 22.129], [5.604, 1.471, 18.503], [5.76, 5.809, 22.421], [7.542, 5.572, 18.362], [2.276, 5.52, 20.201], [5.767, 5.515, 20.278], [9.272, 3.002, 20.046], [2.261, 7.249, 23.945], [9.258, 8.261, 19.971], [5.76, 0.56, 22.418], [9.261, 7.248, 23.944], [4.095, 7.994, 18.24], [5.77, 8.261, 20.122], [4.009, 4.395, 21.938], [0.515, 9.346, 19.763], [7.51, 9.646, 21.933], [2.307, 6.793, 18.351], [4.009, 9.645, 21.936], [3.81, 2.802, 18.159], [2.258, 9.69, 23.893], [2.26, 0.56, 22.419], [0.511, 6.923, 22.13], [9.261, 0.56, 22.418], [5.761, 1.999, 23.944], [5.76, 4.441, 23.895], [0.595, 0.256, 18.314], [9.271, 5.542, 20.261], [7.511, 3.145, 23.519], [4.011, 1.673, 22.13], [2.508, 6.584, 16.312], [4.011, 6.922, 22.133], [7.509, 4.396, 21.936], [2.258, 4.44, 23.896], [7.586, 4.159, 19.775], [9.261, 5.809, 22.42], [7.473, 9.436, 19.818], [2.265, 2.988, 20.189], [5.829, 3.019, 19.774], [2.23, 1.562, 18.77], [3.992, 4.148, 19.841], [9.26, 4.438, 23.892], [2.256, 0.26, 20.32], [9.393, 1.536, 18.571], [5.761, 9.691, 23.892], [0.525, 4.192, 19.8], [9.261, 6.808, 18.539], [4.011, 3.144, 23.52], [7.408, 5.992, 15.474], [7.622, 9.427, 16.025], [5.299, 9.928, 14.909], [3.949, 4.43, 16.226], [4.627, 7.7, 14.394], [7.393, 0.344, 18.348], [9.458, 1.701, 11.443], [0.465, 5.549, 18.301], [3.24, 0.638, 12.096], [3.934, 0.288, 18.343], [0.599, 2.752, 18.266], [7.736, 2.414, 15.934], [6.8, 2.633, 10.218], [5.482, 4.535, 14.408], [4.877, 1.946, 13.808], [9.036, 1.134, 16.474], [0.546, 7.731, 15.567], [7.94, 2.959, 17.938]]}, "structure_after_r2SCAN": {"cell_angstrom": [10.5, 10.5, 29.0], "elements": "O O O O O Si O Si O O O O Si O Si O Si O Si O O O O Si O Si Si Si O Si O O O Si O Si Si O Si Si O O Si O O Si O Si O O O O O O O Si Si O O O O Si O O O O O O Si O O Si O O O O Hf O Hf Hf Hf Hf O O O O O O O Hf O O O O O O Hf O Hf Hf O O O O O O Hf O O O O Hf O Hf O O O Hf O Hf O O O O Hf O O O O O Hf Hf Hf O O Hf Hf O O Hf O Hf Hf Hf Te Sr O Sr Sr O O O Sr O O Te Sr O O O Sr O", "tags": "111010001010100110011111111010010001111111010010001100111010000001000010112111222221212221211121221211112122112121212222221122122212111112112112111111111111111111", "positions_angstrom": [[4.099, 4.585, 9.608], [2.625, 7.824, 9.796], [5.539, 6.049, 11.16], [7.817, 4.798, 7.821], [10.268, 4.094, 12.02], [1.522, 1.25, 6.07], [5.402, 3.393, 7.564], [4.64, 0.647, 6.201], [5.906, -0.013, 12.378], [2.52, 8.545, 5.25], [2.972, 6.131, 11.608], [1.077, 5.396, 6.551], [4.471, 0.307, 9.264], [9.558, 6.74, 7.782], [8.636, 4.002, 6.665], [9.417, 0.918, 8.969], [2.901, 7.776, 11.432], [3.071, 0.876, 5.956], [10.462, 2.067, 8.424], [4.068, 8.547, 12.165], [1.595, 8.481, 12.142], [7.5, 6.69, 9.505], [4.599, 1.556, 10.209], [9.576, 5.406, 11.4], [7.704, 1.001, 14.033], [10.461, 8.392, 12.081], [6.411, 9.653, 11.116], [1.106, 8.886, 5.967], [8.054, 5.75, 11.884], [4.436, 5.568, 5.569], [0.708, 10.421, 5.507], [0.53, 2.806, 9.742], [4.964, 9.688, 5.568], [10.241, 6.297, 6.363], [1.336, 2.779, 5.464], [6.123, 0.67, 13.879], [4.184, 5.166, 11.143], [7.618, 0.088, 10.489], [5.694, 3.414, 12.823], [9.221, 0.31, 10.51], [4.263, 3.908, 12.129], [9.504, 5.039, 9.812], [2.011, 4.146, 6.097], [9.97, 9.429, 10.884], [1.316, 8.785, 7.594], [4.153, 4.334, 8.049], [1.574, 2.115, 12.146], [5.995, 3.208, 6.04], [0.04, 7.7, 5.585], [4.352, 5.691, 7.19], [10.333, 6.812, 11.599], [9.933, 8.649, 13.541], [7.597, 3.036, 5.934], [9.241, 5.176, 5.695], [2.949, 10.261, 9.1], [0.319, 2.646, 11.395], [6.997, 6.684, 11.065], [9.753, 3.099, 7.406], [7.035, 8.228, 11.484], [5.626, 4.54, 5.175], [3.855, 8.33, 7.489], [4.02, 8.399, 5.859], [4.667, 7.1, 5.123], [5.421, 1.825, 5.436], [1.115, 1.322, 7.615], [5.372, 9.581, 9.867], [2.792, 3.655, 7.45], [5.012, 0.698, 7.786], [2.661, 8.774, 8.511], [3.067, 4.83, 5.055], [6.811, 3.142, 11.753], [8.626, 5.834, 8.751], [6.51, 2.121, 16.076], [6.118, -0.007, 19.653], [2.684, 1.66, 23.373], [0.884, 7.77, 17.436], [4.427, 9.06, 19.228], [9.25, 6.639, 15.827], [7.934, 8.057, 22.946], [2.682, 5.471, 21.851], [0.934, 8.059, 22.948], [0.934, 2.807, 22.948], [7.934, 6.584, 21.558], [7.818, 7.903, 17.63], [0.933, 9.309, 21.364], [9.686, -0.046, 19.648], [0.934, 1.336, 21.558], [6.185, 6.912, 23.372], [0.934, 4.059, 21.365], [6.203, 6.528, 18.13], [9.682, 9.352, 23.319], [7.134, 7.462, 14.121], [4.446, 5.209, 17.836], [2.659, 7.942, 19.323], [9.683, 1.66, 23.372], [6.198, 6.029, 16.051], [4.434, 8.057, 22.949], [7.933, 1.335, 21.558], [5.995, 1.181, 17.869], [6.183, 5.471, 21.85], [7.94, 5.342, 17.885], [2.68, 5.207, 19.638], [6.17, 5.179, 19.733], [9.717, 2.672, 19.544], [2.683, 6.911, 23.374], [9.668, 7.96, 19.396], [6.183, 0.222, 21.848], [9.684, 6.91, 23.373], [4.538, 7.752, 17.599], [6.175, 7.968, 19.579], [4.432, 4.057, 21.367], [0.924, 9.047, 19.187], [7.933, 9.308, 21.362], [2.699, 6.491, 17.842], [4.432, 9.307, 21.365], [4.222, 2.508, 17.591], [2.681, 9.352, 23.322], [2.683, 0.222, 21.849], [0.934, 6.585, 21.559], [9.684, 0.223, 21.847], [6.183, 1.662, 23.373], [6.183, 4.103, 23.324], [1.013, -0.02, 17.755], [9.722, 5.225, 19.682], [7.933, 2.807, 22.948], [4.434, 1.335, 21.559], [2.941, 6.34, 15.793], [4.433, 6.584, 21.562], [7.931, 4.058, 21.365], [2.68, 4.102, 23.325], [8.037, 3.865, 19.232], [9.684, 5.472, 21.849], [7.887, 9.185, 19.225], [2.703, 2.674, 19.649], [6.287, 2.712, 19.129], [2.65, 1.274, 18.224], [4.43, 3.832, 19.283], [9.683, 4.101, 23.322], [2.677, -0.066, 19.745], [9.849, 1.272, 18.029], [6.184, 9.353, 23.321], [0.951, 3.897, 19.24], [9.661, 6.529, 17.97], [4.434, 2.807, 22.949], [7.673, 5.866, 14.866], [8.327, 9.297, 15.393], [5.616, 10.119, 14.95], [4.397, 4.136, 15.713], [4.777, 7.871, 14.907], [7.846, 0.163, 17.757], [9.569, 1.56, 11.463], [0.897, 5.279, 17.724], [3.37, 0.7, 12.209], [4.329, -0.007, 17.749], [1.049, 2.487, 17.716], [8.304, 2.387, 15.459], [6.814, 2.422, 9.675], [5.995, 4.505, 13.956], [5.156, 2.015, 13.619], [9.534, 1.019, 15.903], [0.9, 7.196, 14.999], [8.59, 2.853, 17.377]]}, "run_times": ["melt and quench of 2 cells with the learned potential PET-MAD, 64 runs (162 atoms): 2,706 to 5,179 s each on 4 vCPUs (AMD EPYC, Intel Xeon).", "r²SCAN relaxation, 128 runs (162 atoms): 121 to 1,333 s each on 16 vCPUs (AMD EPYC, Intel Xeon).", "HSE06 single point, 4 runs (162 atoms): 609 to 1,243 s each on 16 vCPUs (AMD EPYC, Intel Xeon)."]}